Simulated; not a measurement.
{"formula": "KNa4H5", "space_group": "C2/m", "property": "effective masses", "method": {"name": "r²SCAN without spin–orbit coupling or phonons, as the bare bands' conductivity masses, averaged over each edge's carriers at 300 K", "program": "The DFT code and BoltzTraP2 26.3.1", "known_error": "In our tests against HSE06 with spin–orbit coupling, r²SCAN's mean masses were 8% off for the electrons of 12 semiconductors and 13% off for the holes of nine, which were mostly too light."}, "notes": ["A carrier's mass is the harmonic mean over directions.", "The distance to the next band is the least at one k-point, among the states within 0.1 eV of the edge.", "Coordinates of k are in the reciprocal axes of the conventional cell.", "The remaining notes are on the crystal's structure and ground state.", "The gap in r²SCAN is typically 20 to 30% too narrow, by our tests."], "caution": "Some of these results are doubtful; see the notes after them.", "structure": {"cell": {"a": 11.671, "b": 3.496, "c": 8.732, "beta": 119.1}, "sites": [["K", "2a", 0, 0, 0], ["Na", "4i", 0.192, 0, 0.788], ["Na", "4i", 0.3974, 0, 0.5889], ["H", "2c", 0, 0, 0.5], ["H", "4i", 0.2079, 0, 0.3153], ["H", "4i", 0.3925, 0, 0.1213]], "relaxed_in": "r²SCAN", "starting_structure": "a calculated one from the Alexandria database"}, "values": {"electron_mass_mₑ": 0.6, "electron_masses_by_direction_mₑ": {"along b": 0.38, "at 13° from [101]": 0.63, "at 5° from [10−1]": 1.2}, "electron_density_of_states_mass_mₑ": 1.2, "effective_density_of_conduction_states_at_300_K_per_cm3": 3.4e+19, "conduction_bottom_at": "zone-boundary point k = (0.5, 0.5, −0.5)", "distance_to_the_next_conduction_band_eV": 1.07, "hole_mass_mₑ": 2.7, "hole_masses_by_direction_mₑ": {"at 10° from c": 2.1, "along b": 2.6, "at 10° from the normal to the bc plane": 4.0}, "hole_density_of_states_mass_mₑ": 9.2, "effective_density_of_valence_states_at_300_K_per_cm3": 7e+20, "valence_top_at": "zone-boundary point k = (0, 0, 0.5)", "distance_to_the_next_valence_band_eV": 0.04}, "ground_state": {"method": "r²SCAN", "program": "dft", "energy_above_hull_meV_per_atom": 26, "magnetic_order": "none"}, "notes_on_the_results": {"notes": ["HSE06 puts the valence top near k = (0.69, 0.48, −0.37), so the holes' masses may differ from these."]}, "run_times": {"this_property": ["r²SCAN single point with band energies, 2 runs (10 atoms, 81 k-points): 8 s (bands at 1 k-point) and 18 s (bands at 111 k-points) on 4 vCPUs (Intel Xeon).", "r²SCAN single point with band energies, 4 runs (10 atoms, 81 k-points): from 7 s (bands at 283 k-points) to 11 s (bands at 320 k-points) on 16 vCPUs (Intel Xeon), summing to 34 s.", "BoltzTraP2, band interpolation and Boltzmann transport (10 atoms, 4 bands, 630 irreducible k-points): 8 s on 4 vCPUs (AMD EPYC).", "Together these used 11 vCPU-minutes."]}}